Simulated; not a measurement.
{"formula": "Be2B", "space_group": "Fm-3m", "property": "the elastic constants, and the bulk, shear and Young's moduli", "method": {"name": "small strains, starting from the crystal as relaxed in BEEF-vdW", "program": "VASP 6.6.1", "run_in": "BEEF-vdW", "as_run": ["VASP strained the relaxed crystal, in BEEF-vdW."], "in_general": "The cell is strained slightly along each independent direction, its atoms are relaxed, and the elastic constants are read from the stresses, in the ground state's own method and magnetic order. The moduli are Hill's means for a dense polycrystal at 0 K. They say how a perfect crystal gives at first, and nothing of when it yields or breaks. Our DFT code, VASP or ABINIT gives the forces and stresses, and our own scripts fit the constants to them. Outside our DFT code they also relax the atoms, and they correct VASP's stress for its cutoff."}, "notes": ["VASP strained the relaxed crystal, in BEEF-vdW."], "values": {"bulk_modulus_in_GPa": 152, "shear_modulus_in_GPa": 110, "Young's_modulus_in_GPa": 265}, "structure": {"cell": {"a": 4.567}, "sites": [["Be", "8c", 0.25, 0.25, 0.25], ["B", "4a", 0, 0, 0]], "relaxed_in": "BEEF-vdW", "starting_structure": "a measured one from the Crystallography Open Database"}, "notes_on_the_results": {"notes": ["Elastic constants in GPa (atoms relaxed under strains of about 2%): C₁₁ = 270, C₁₂ = 92.8, C₄₄ = 127.", "A polycrystal, by Hill's mean: bulk modulus 152 GPa, shear modulus 110 GPa, Young's modulus 265 GPa, Poisson's ratio 0.21."]}, "run_times": {"this_calculation": ["The learned potential PET-OMat, finite-difference Hessian to precondition DFT's relaxation, 2 runs (3 atoms): 7 to 8 s each on 4 vCPUs (AMD EPYC).", "VASP, BEEF-vdW relaxation in a fixed cell for the elastic constants, 2 runs (3 atoms, 23×23×23 k-mesh): 3.3 min (3 steps) and 4.3 min (5 steps) on 16 vCPUs.", "Together these used 2.0 vCPU-hours."]}}